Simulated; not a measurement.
{"formula": "Ca3N2", "space_group": "R-3c", "property": "Seebeck coefficient against doping and temperature", "of": {"carriers": "holes"}, "method": {"name": "Boltzmann equation at a constant relaxation time, on HSE06's bands with spin–orbit coupling", "program": "The DFT code and BoltzTraP2 26.3.1", "known_error": "In our only tests with gaps over 1 eV in r²SCAN, on three oxides and TiCoSb, whose gaps reach 2.2 eV, it fell short of all 14 measured coefficients, typically by a third. Our tests had bands that were fitted to HSE06's levels at fewer k-points."}, "notes": ["Each mass is that of one parabolic band with as many holes and the same conductivity or Seebeck coefficient.", "The values without an axis are for grains of all orientations side by side.", "While one sign of carrier conducts, the coefficient depends on how the relaxation time changes with energy, and not on its length. The second set of values has scattering in proportion to the density of states, which in doped crystals missed measurements by more, nearly always falling short, and sometimes had the wrong sign.", "Doping only moves the Fermi level in the static crystal's bands, which is crude at 10²¹ per cm³. Phonon drag and polarons are left out, and whether the crystal can be so doped or so heated isn't calculated.", "The remaining notes are on the crystal's structure and ground state.", "A real form can lie above another if it is made at high pressure or temperature. DFT can also misrank two forms, as r²SCAN puts rutile above anatase, and hcp Co above bcc.", "The gap in r²SCAN is typically 20 to 30% too narrow, by our tests."], "caution": "Some of these results are doubtful; see the notes after them.", "structure": {"cell": {"a": 6.162, "c": 16.507}, "sites": [["Ca", "18e", 0.2991, 0, 0.25], ["N", "12c", 0, 0, 0.1461]], "relaxed_in": "r²SCAN", "starting_structure": "a calculated one from the Materials Project"}, "values": {"net_doping_per_cm3": [1e+18, 1e+19, 1e+20, 1e+21], "seebeck_coefficient_microvolt_per_K": {"300 K": [754, 556, 358, 168], "600 K": [822, 623, 425, 228], "900 K": [856, 658, 460, 262]}, "seebeck_coefficient_with_scattering_by_density_of_states_microvolt_per_K": {"300 K": [711, 513, 317, 133], "600 K": [784, 585, 387, 191], "900 K": [767, 625, 427, 230]}, "seebeck_coefficient_by_axis_microvolt_per_K": {"a": {"300 K": [745, 546, 349, 159], "600 K": [809, 610, 412, 215], "900 K": [843, 645, 446, 248]}, "c": {"300 K": [778, 580, 382, 189], "600 K": [846, 648, 450, 252], "900 K": [878, 680, 482, 284]}}, "conductivity_over_relaxation_time_1e18_per_ohm_m_s": {"300 K": [0.013, 0.13, 1.3, 12], "600 K": [0.01, 0.1, 1.0, 9.5], "900 K": [0.0078, 0.077, 0.77, 7.4]}, "conductivity_over_relaxation_time_by_axis_1e18_per_ohm_m_s": {"a": {"300 K": [0.014, 0.14, 1.4, 13], "600 K": [0.0099, 0.099, 0.98, 9.2], "900 K": [0.0072, 0.072, 0.71, 6.7]}, "c": {"300 K": [0.011, 0.11, 1.1, 11], "600 K": [0.01, 0.1, 1.0, 10], "900 K": [0.0089, 0.089, 0.89, 8.7]}}, "undoped_seebeck_coefficient_microvolt_per_K": {"900 K": -762}, "undoped_seebeck_coefficient_with_scattering_by_density_of_states_microvolt_per_K": {"900 K": -893}, "undoped_seebeck_coefficient_by_axis_microvolt_per_K": {"a": {"900 K": -745}, "c": {"900 K": -784}}, "undoped_conductivity_over_relaxation_time_1e18_per_ohm_m_s": {"900 K": 0.00041}, "undoped_conductivity_over_relaxation_time_by_axis_1e18_per_ohm_m_s": {"a": {"900 K": 0.00034}, "c": {"900 K": 0.00054}}, "undoped_carriers_of_each_sign_per_cm3": {"900 K": 4300000000000000.0}, "fermi_level_below_the_valence_band_top_eV": {"300 K": [-0.17, -0.11, -0.05, 0.03], "600 K": [-0.39, -0.27, -0.15, -0.02], "900 K": [-0.63, -0.45, -0.27, -0.09]}, "conductivity_mass_in_electron_masses": {"300 K": [2.2, 2.2, 2.2, 2.3], "600 K": [2.8, 2.8, 2.8, 3.0], "900 K": [3.6, 3.6, 3.7, 3.8]}, "seebeck_mass_in_electron_masses": {"300 K": [7.5, 7.5, 7.5, 7.2], "600 K": [6.3, 6.3, 6.3, 6.1], "900 K": [5.6, 5.6, 5.5, 5.4]}, "highest_power_factor_over_relaxation_time_1e10_W_per_m_K2_s": {"300 K": 34, "600 K": 49, "900 K": 51}, "doping_at_that_power_factor_per_cm3": {"300 K": 1e+21, "600 K": 1e+21, "900 K": 1e+21}, "seebeck_coefficient_at_that_power_factor_microvolt_per_K": {"300 K": 168, "600 K": 228, "900 K": 262}, "gap_of_these_bands_eV": 1.72}, "ground_state": {"method": "r²SCAN", "program": "dft", "energy_above_hull_meV_per_atom": 17, "magnetic_order": "none"}, "notes_on_the_results": {"notes": ["HSE06's levels were calculated at every k-point. A rough fit to them, from r²SCAN's bands, served only to choose the first of those k-points.", "The bands have a gap of 1.72 eV, against a gap of 1.22 eV in r²SCAN with spin–orbit coupling.", "Within 0.3 eV of their top, the valence bands have maxima at the zone-boundary point k = (0, 0.5, 1) (3 valleys), at a point near k = (0, 0.29, 0.13) (6 valleys, 0.07 eV lower) and at Γ (one valley, 0.20 eV lower). Here k is in the reciprocal axes of the conventional cell. Valleys with a barrier of under 15 meV between them count as one. Where two bands cross, the interpolation can make the crossing look like a valley.", "The sums count the calculated bands' states within 1.2 eV of the band edges, with BoltzTraP2's limit on the Fermi function's argument (fd._FD_XMAX) set to 60. For the second set, our script finds the mean squared velocity at each energy in bins of 0.005 meV, on up to eight randomly shifted k-meshes.", "BoltzTraP2 interpolated the bands from 140 k-points that symmetry leaves distinct, and misses further points near the edges by about 3 meV. As a check, the sums were repeated with those further points in the interpolation, with other random shifts. That changes the given tables of Seebeck coefficients and conductivities by 1% or less, with a coefficient's size taken as at least 86 μV/K and at most 500.", "At 900 K and light doping, the undoped crystal's own electrons and holes shrink the second set's values. Those values then hang on the gap.", "The undoped values hang on the gap, and the coefficient above all on the assumption that electrons and holes have the same relaxation time. At 900 K they hold only for a perfect crystal, since a real one's defects can outnumber so few carriers. At 300 and 600 K so few carriers cross the gap that they aren't given.", "The highest power factor is sought among the dopings of 10¹⁷ to 10²¹ per cm³ that give the coefficient the carriers' own sign, and leave the Fermi level within 0.5 eV of the gap. At 300, 600 and 900 K it is still rising at one of those limits.", "The remaining notes are on the crystal's structure and ground state.", "The crystal lies 17 meV per atom above another structure of this formula, one from the Materials Project in space group Ia-3."]}, "run_times": {"this_property": ["r²SCAN+SOC single point with band energies, 3 runs (10 atoms, 4×4×4 k-mesh): from 10 s (bands at 32 k-points) to 13 s (bands at 116 k-points) on 16 vCPUs (AMD EPYC), summing to 33 s.", "r²SCAN+SOC single point with band energies (10 atoms, 4×4×4 k-mesh, bands at 6 k-points): 10 s on 4 vCPUs (AMD EPYC).", "Gaussian-process model of a hybrid's correction to the bands, 4 runs: 1 to 2 s each on 4 vCPUs (AMD EPYC), summing to 7 s.", "HSE06+SOC single point with band energies, 3 runs (10 atoms, 3×3×3 k-mesh, light settings): from 68 s to 95 s (both of those: bands at 19 k-points) on 16 vCPUs (AMD EPYC), summing to 4.2 min.", "HSE06+SOC single point with band energies, 2 runs (10 atoms, 3×3×3 k-mesh, light settings): 96 s (bands at 6 k-points) and 21 min (bands at 175 k-points) on 16 vCPUs (Intel Xeon).", "BoltzTraP2, band interpolation and Boltzmann transport, 2 runs (10 atoms, 11 bands): 20 s (140 irreducible k-points) and 21 s (176 irreducible k-points) on 4 vCPUs (Intel Xeon).", "BoltzTraP2, band interpolation and search for valleys (10 atoms, 11 bands, 140 irreducible k-points): 3 s on 4 vCPUs (Intel Xeon).", "Together these used 7.2 vCPU-hours."]}}